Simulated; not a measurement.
{"formula": "TiAu2", "space_group": "I4/mmm", "property": "relaxed structure and ground state", "method": {"name": "rVV10", "program": "VASP 6.6.1", "in_general": "The crystal is relaxed with density functional theory in VASP, a plane-wave PAW code, using rVV10, a nonlocal van der Waals functional, with spin. DFT starts from a learned potential's guess (PET-MAD or PET-OMat) where that lies near the starting structure, and from the starting structure too where the guess goes far. A few collinear magnetic orders are tried wherever a moment survives, and the relaxation keeps the starting symmetry unless such an order lowers it. All this is at 0 K, for perfectly ordered crystals, without zero-point energy, spin–orbit coupling or a Hubbard U. VASP gives the energies, forces and stresses, and our own optimiser moves the atoms and the cell, with the stress corrected for the finite cutoff."}, "structure": {"cell": {"a": 3.485, "c": 8.719}, "sites": [["Ti", "2a", 0, 0, 0], ["Au", "4e", 0, 0, 0.3363]], "relaxed_in": "rVV10", "starting_structure": "a calculated one from the Materials Project", "before_relaxation": {"space_group": "I4/mmm", "cell": {"a": 3.437, "c": 8.579}, "sites": [["Ti", "2a", 0, 0, 0], ["Au", "4e", 0, 0, 0.3356]]}}, "values": {"volume_Å3_per_atom": 17.65, "density_g_per_cm3": 13.85, "formation_energy_eV_per_atom": -0.414, "band_gap_eV": 0.0, "magnetic_order": "antiferromagnetic", "net_spin_moment_μB_per_formula_unit": 0.0, "largest_atomic_spin_moment_μB": 0.49}, "notes_on_the_results": {"notes": ["Relaxed TiAu₂: space group I4/mmm, 3 atoms in the primitive cell, 17.65 Å³ per atom, 13.85 g/cm³", "Neighbours: Ti has 10 Au (8 at 2.85 and 2 at 2.93 Å) and 4 Ti at 3.49 Å. Au has 5 Ti (4 at 2.85 and 1 at 2.93 Å) and 5 Au (1 at 2.85 and 4 at 2.89 Å).", "Formation energy: −0.414 eV per atom, from hcp Ti (space group P6_3/mmc) and fcc Au (space group Fm-3m).", "Magnetism: antiferromagnetic, with no net moment. Spins are parallel out to 4.93 Å, and opposed in all of the Ti–Ti pairs at 5.01 Å and in none at 6.97 Å. The spins form alternating (001) layers, 4.4 Å apart. The moments within atomic spheres, whose radii are about 0.4 of each atom's shortest bond and so grow with it, are Ti ±0.49 μB.", "This is the lowest state found from five collinear starts. On the structure relaxed from parallel spins, rougher runs with fewer k-points give the states these energies in meV per Ti, by the share of Ti–Ti pairs that are opposed: this order (none at 3.49 Å and all at 5.00 Å), −10.2; parallel (0.3 μB on Ti), 0; half at 3.49 Å and half at 5.00 Å (0.3 μB on Ti), +9.7; no moments, +18.8. With each relaxed and with the full k-points, this state lies 8.3 meV per Ti below parallel spins.", "Band gap (rVV10): none, so it is a metal. The density of states at the Fermi level, averaged over about 0.1 eV, is 0.51 per eV per atom."]}, "run_times": {"this_calculation": ["VASP, rVV10 single point, 8 runs: from 24 s (3 atoms, 512 k-points, light settings) to 4.1 min (6 atoms, 1,024 k-points, spin-polarised) on 16 vCPUs, summing to 12 min.", "The learned potential PET-OMat, finite-difference Hessian to precondition DFT's relaxation, 4 runs: from 9 s (6 atoms) to 12 s (3 atoms) on 4 vCPUs (AMD EPYC), summing to 42 s.", "VASP, rVV10 relaxation, 4 runs (spin-polarised, 3 steps): from 2.7 min (3 atoms, 400 k-points) to 9.9 min (6 atoms, 1,024 k-points) on 16 vCPUs, summing to 22 min.", "VASP, rVV10 single point with band energies (6 atoms, 1,024 k-points, bands at 121 k-points, spin-polarised): 4.4 min on 16 vCPUs (Intel Xeon).", "Together these used 10 vCPU-hours."]}}